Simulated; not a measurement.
{"formula": "Yb4Ru7Sb6", "space_group": "Im-3m", "property": "magnetic ground state among collinear orders", "method": {"name": "r²SCAN", "program": "dft", "known_error": "On compounds of Ce, Yb and the actinides in our tests, it told rightly whether a magnet has a net moment or is an antiferromagnet in 29 of 41, and gave moments to 30 of 43 that have no magnetic order. Its competing phases and elements may have used any of our builds. Put on one zero, their energies agreed within 0.13 meV per atom in nine of ten, but about one magnetic run in fifty ended in another state."}, "notes": ["The moments are spins alone, and a site's is that within a sphere whose radius is about 0.4 of its atom's shortest bond.", "A label such as Ru1 counts that element's sites, in the structure's order.", "The values with spin–orbit coupling rest on a further run, with no atom moved and the spins started along c. All the others leave it out.", "r²SCAN binds trivalent Yb too weakly, by about 0.6 eV for each Yb atom beyond its usual error, and divalent YbCl₂ by 0.4, in our tests against measurement. It also puts Yb's filled 4f levels too high, which narrows the gap of a compound of divalent Yb or closes it.", "r²SCAN can give a metal moments that are too large, or that the real one lacks, and can choose the wrong order."], "caution": "Some of these results are doubtful; see the notes after them.", "structure": {"cell": {"a": 8.666}, "sites": [["Yb", "8c", 0.25, 0.25, 0.25], ["Ru", "2a", 0, 0, 0], ["Ru", "12d", 0.25, 0, 0.5], ["Sb", "12e", 0.3131, 0, 0]], "relaxed_in": "r²SCAN", "starting_structure": "a calculated one from the Open Quantum Materials Database"}, "values": {"magnetic_order": "ferromagnetic", "kind_of_order_is_decided_in_this_method": true, "net_moment_μB_per_formula_unit": 3.71, "magnetisation_T": 0.13, "site_moments_μB": {"Yb": 0.42, "Ru1": -0.08, "Ru2": 0.36}, "spin_polarisation_at_fermi_level_percent": -51, "with_spin_orbit": {"sizes_of_spin_moments_μB": {"Yb": 0.35, "Ru": {"from": 0.08, "to": 0.34}}, "net_spin_moment_μB_per_formula_unit": 3.3}, "without_it_on_the_same_k_points": {"sizes_of_spin_moments_μB": {"Yb": 0.42, "Ru": {"from": 0.08, "to": 0.38}}, "net_spin_moment_μB_per_formula_unit": 3.81}, "list_of_orders": [{"order": "parallel spins", "energy_meV_per_magnetic_atom": 0}, {"order": "spins opposed in half of the Yb–Yb pairs at 4.33 Å (0.1 μB on Ru)", "energy_meV_per_magnetic_atom": 7.4}, {"order": "spins opposed in all of the Yb–Yb pairs at 4.33 Å (no moment on Ru)", "energy_meV_per_magnetic_atom": 7.6}, {"order": "no moments", "energy_meV_per_magnetic_atom": 34}]}, "ground_state": {"method": "r²SCAN", "program": "dft", "energy_above_hull_meV_per_atom": 28}, "notes_on_the_results": {"notes": ["By their coarse meshes of k-points, the list's energies can be several meV off.", "The polarisation is averaged over about 0.1 eV, and is negative since it favours the minority spin.", "This is the lowest state found from eight collinear starts. The list's distances and energies, per magnetic atom, are from rougher runs with fewer k-points, on the structure relaxed from parallel spins. With the full k-points, and relaxed only where that promised a gain, the best other state (spins opposed in all of the pairs at 4.33 Å) lies 6.9 meV per magnetic atom higher. The atoms that count as magnetic here are all of the Yb and 6/7 of the Ru.", "Spin–orbit coupling takes the ground state's density of states at the Fermi level from 0.88 to 1.29 per eV per atom. So large a change may come from a sharp peak, and is then unreliable."]}}